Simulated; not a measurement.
{"formula": "Na2V3Br8", "space_group": "R-3m", "property": "orbital make-up of the electronic states", "method": {"name": "r²SCAN+U+rVV10 (U = 1 eV on V), with Löwdin's projections of the states", "program": "our DFT code", "known_error": "In our tests on eleven compounds of Cr to Ni, VASP's U, which acts on other orbitals than our DFT code's, gave the d states 1 to 9 points more of the valence edge, in one made the lowest empty state another band's, and moved the d states' centre up by up to 0.4 eV and the anion's p down by up to 0.6 in the five where those were compared, while another choice of orbitals often changes a share by 10 to 60% of itself."}, "notes": ["Our DFT code projects the states on free atoms' orbitals, made orthogonal by Löwdin's method, and our own script averages over energy, so counts and shares are approximate.", "A shell's centre is the mean energy of the middle 80% of its filled states, over all its element's atoms, and its marks are the means around their 10% and 90% points. Its count includes its share of the bonds, so a formally empty shell has one too.", "Energies are from the valence-band top, and states are counted down to −17 eV. A shell may have gaps between its marks, so its centre is a mean and needn't be a level. Weight in a distant band can pull a mark far out, and the centre too.", "The U lowers the filled states of the shell that it acts on and raises the empty ones, so these figures depend on its size.", "The shares of the highest filled and the lowest empty state are means over any states that are degenerate with them. Those within 0.3 eV can differ, since a flatter band nearby can outweigh that state.", "The rest of the states lies in shells that aren't named, such as most elements' outer s, or in no orbital, as between the atoms. Most metals' empty p shells aren't projected on, so their neighbours' counts and shares take in part of that weight.", "These states are calculated without spin–orbit coupling, which would split Br 4p.", "The remaining notes are on the crystal's structure and ground state.", "In our tests on five chlorides and bromides, the gap in r²SCAN with a U was up to 1.5 eV too narrow.", "r²SCAN+U+rVV10 can choose the wrong magnetic order, or give one to a crystal that really has none."], "caution": "The crystal's structure or ground state is in some doubt; see the notes after the results.", "values": {"filled_shells": {"V 3d": {"electrons_per_atom": 3.7, "centre_eV": -0.85, "lower_mark_eV": -3.6, "upper_mark_eV": -0.1}, "Br 4p": {"electrons_per_atom": 5.5, "centre_eV": -3.07, "lower_mark_eV": -4.4, "upper_mark_eV": -1.8}}, "shares_within_0.3_eV_of_the_valence_band_top_percent": {"V 3d": 86, "Br 4p": 13, "the rest": 1}, "shares_within_0.3_eV_of_the_conduction_band_bottom_percent": {"V 3d": 80, "Br 4p": 13, "the rest": 8}, "shares_of_the_highest_filled_state_percent": {"V 3d": 82, "Br 4p": 17, "the rest": 1}, "shares_of_the_lowest_empty_state_percent": {"V 3d": 79, "Br 4p": 9, "the rest": 12}}, "structure": {"cell": {"a": 7.667, "c": 20.638}, "sites": [["Na", "6c", 0, 0, 0.3374], ["V", "9d", 0.5, 0, 0.5], ["Br", "6c", 0, 0, 0.0944], ["Br", "18h", 0.1618, 0.8382, 0.2393]], "relaxed_in": "r²SCAN+U+rVV10 (U = 1 eV on V)", "starting_structure": "a calculated one, made by putting other elements into a structure from the Materials Project or the Crystallography Open Database and relaxing it with the learned potential PET-OMat"}, "ground_state": {"method": "r²SCAN+U+rVV10", "program": "our DFT code", "energy_above_hull_meV_per_atom": 31, "magnetic_order": "antiferromagnetic"}, "notes_on_the_results": {"notes": ["The remaining notes are on the crystal's structure and ground state.", "In its magnetic order, a distortion strains the crystal by up to 0.2% and shifts atoms by up to 0.02 Å, which is averaged out in the structure that is given."]}, "run_times": {"this_property": ["Our DFT code, r²SCAN+U+rVV10 single point with density of states (26 atoms, 36 k-points, 280-point k-mesh for the density of states, spin-polarised): 2.9 min on 16 vCPUs (Intel Xeon)."]}}